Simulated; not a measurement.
{"formula": "TiW2Cr", "space_group": "F-43m", "property": "relaxed structure and formation energy", "method": {"name": "r²SCAN", "program": "our DFT code", "known_error": "On magnetic metals in our tests, it missed measured formation enthalpies by 0.08 eV per atom and volumes by 2% on average. Its competing phases and elements may have used any of our builds. Put on one zero, their energies agreed within 0.13 meV per atom in nine of ten, but about one magnetic run in fifty ended in another state."}, "notes": ["A learned potential took the relaxation's first steps, and DFT finished it. No distortion of lower symmetry was looked for, except any that an order of spins or orbitals brings, so the crystal may be unstable against one.", "The values with spin–orbit coupling rest on a further run, with no atom moved and the spins started along c. All the others leave it out. In our tests on six compounds, our DFT code and VASP differed by 0.01 eV per atom on average in the coupling's effect on the formation energy.", "The hull is built from a list of measured and predicted phases of these elements, in the same method. Most of those were relaxed by a learned potential and then loosely by DFT, which in a few left the potential's cell as it was.", "In our tests the cohesive energies of 22 transition metals missed by 0.4 eV per atom on average, and a compound carries its elements' errors in proportion.", "The states at the Fermi level are averaged over about 0.1 eV.", "A label such as W1 counts that element's sites, in the structure's order.", "The formation energy is relative to ω-Ti (lower in r²SCAN than its usual form), bcc W and antiferromagnetic bcc Cr.", "Our list of phases has no other structure of this formula, so none was compared.", "r²SCAN puts the magnetic metals Cr, Fe and Co too low in energy beside many of their compounds, so one that has been made can seem unstable, most of all where that element is among its competing phases. In our tests, the formation energies of CoSb, Co₂P, Zr₂Co, HfCo₂, FeGe, FeSi and Cr₃Si lay about 0.1 to 0.2 eV per atom above measured ones, but those of Pt's alloys with Cr or Fe (CrPt₃, FePt, FePt₃ and Fe₃Pt) lay about as far below.", "r²SCAN can give a metal moments that are too large, or that the real one lacks, and can choose the wrong order."], "caution": "Some of these results are doubtful; see the notes after them.", "values": {"formation_energy_eV_per_atom": 0.066, "energy_above_hull_meV_per_atom": 119, "cohesive_energy_eV_per_atom": 5.96, "band_gap_eV": 0.0, "states_at_fermi_level_per_eV_per_atom": 0.88, "unenhanced_sommerfeld_coefficient_mJ_per_K2_per_mol_of_atoms": 2.07, "density_g_per_cm3": 12.94, "volume_Å3_per_atom": 15.0, "magnetic_order": "antiferromagnetic", "kind_of_order_is_decided_in_this_method": true, "net_moment_μB_per_formula_unit": 0.0, "formation_energy_with_spin_orbit_eV_per_atom": 0.081, "band_gap_with_spin_orbit_eV": 0.0, "states_at_fermi_level_with_spin_orbit_per_eV_per_atom": 0.89, "dimensions_of_bonding": 3, "is_polar": false, "nearest_neighbours_Å": {"Ti–W": 2.69, "W–Cr": 2.69}, "neighbours": {"Ti": "10 W (4 at 2.69 and 6 at 3.11 Å) and 4 Cr at 2.69 Å", "W1": "4 Cr at 2.69 Å, 4 W at 2.69 Å and 6 Ti at 3.11 Å", "W2": "4 Ti at 2.69 Å, 4 W at 2.69 Å and 6 Cr at 3.11 Å", "Cr": "10 W (4 at 2.69 and 6 at 3.11 Å) and 4 Ti at 2.69 Å"}, "lowest_mixture_of_other_formulas": [{"formula": "TiW4", "space_group": "R-3m", "share_of_atoms": 0.625, "formation_energy_eV_per_atom": -0.085, "structure_is_from": "our own calculations"}, {"formula": "Cr", "share_of_atoms": 0.25}, {"formula": "Ti", "share_of_atoms": 0.125}], "energy_above_that_mixture_meV_per_atom": 119}, "structure": {"cell": {"a": 6.214}, "sites": [["Ti", "4a", 0, 0, 0], ["W", "4b", 0.5, 0.5, 0.5], ["W", "4c", 0.25, 0.25, 0.25], ["Cr", "4d", 0.75, 0.75, 0.75]], "relaxed_in": "r²SCAN", "before_relaxation": {"source": "a calculated one from the Open Quantum Materials Database", "space_group": "F-43m", "cell": {"a": 6.205}, "sites": [["Ti", "4a", 0, 0, 0], ["W", "4b", 0.5, 0.5, 0.5], ["W", "4c", 0.25, 0.25, 0.25], ["Cr", "4d", 0.75, 0.75, 0.75]]}}, "notes_on_the_results": {"notes": ["In its magnetic order, a distortion strains the crystal by up to 0.5%, which is averaged out in the structure that is given."]}, "run_times": {"relaxation_and_ground_state": ["The learned potential PET-OMat, first guess at the structure, which DFT may not use (4 atoms): 10 s on 4 vCPUs (AMD EPYC).", "Our DFT code, r²SCAN single point, 9 runs: from 5 s (4 atoms, 8×8×8 k-mesh, light settings) to 39 s (16 atoms, 128 k-points, spin-polarised, light settings) on 4 vCPUs (Intel Xeon), summing to 2.5 min.", "Our DFT code, r²SCAN single point (8 atoms, 2,048 k-points, spin-polarised): 17 s on 16 vCPUs (AMD EPYC).", "Our DFT code, r²SCAN relaxation (4 atoms, 9×9×9 k-mesh, spin-polarised, 6 steps): 18 s on 4 vCPUs (Intel Xeon).", "Our DFT code, r²SCAN relaxation, 4 runs (spin-polarised): from 9 s (4 atoms, 16×16×16 k-mesh, 5 steps) to 25 s (8 atoms, 2,048 k-points, 4 steps) on 16 vCPUs, summing to 74 s.", "Our DFT code, r²SCAN single point, 2 runs (4 atoms, 8×8×8 k-mesh, spin-polarised, light settings): 14 to 22 s each on 4 vCPUs (Intel Xeon).", "Our DFT code, r²SCAN single point with band energies (8 atoms, 2,048 k-points, bands at 186 k-points, spin-polarised): 49 s on 16 vCPUs (Intel Xeon).", "Our DFT code, r²SCAN single point with density of states (8 atoms, 245 k-points, 1,960-point k-mesh for the density of states, spin-polarised): 15 s on 16 vCPUs (Intel Xeon).", "Our DFT code, r²SCAN+SOC single point with density of states (8 atoms, 245 k-points, 1,960-point k-mesh for the density of states): 55 s on 16 vCPUs (Intel Xeon).", "Together these used 70 vCPU-minutes."]}}